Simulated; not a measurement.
{"series": "Responses to fields and strains: ZnO with 2n In on cation sites and n cation vacancies, in a cell of 48 formula units, stress-free", "what_changes": "the number n", "about": "These values are gathered from the members' own records, and the series may have further members that aren't given here. A pair of members is compared in the methods that have both. The methods disagree on it if two put it in opposite orders, each by more than any stated margin, and it's otherwise too close to tell if one is within that margin. Signs are counted likewise. A percentage is null where the mean size is within the margin. Agreement between methods doesn't show that they're right.", "quantities": [{"quantity": "the wurtzite phase's static permittivity along c", "methods_and_checks": ["DFT, for one domain at 0 K, from structures that the learned potential PET-MAD proposed. Each functional has its own relaxations. Against measurements, the static permittivity of stress-free cells in r²SCAN+rVV10 had errors of +12 to +18% (2 values) in ZnO and its alloys."], "members": [{"member": "n = 0 (Zn48O48)", "r²SCAN+rVV10": 9.52, "r²SCAN": 9.65, "PBEsol": 10.86, "LDA": 10.11, "HSE06": 9.04}, {"member": "n = 1 (Zn45In2O48)", "note": "Its own record lists a doubt. In PBEsol and LDA the wurtzite phase's gap is under 0.6 eV, where a functional's error in the gap can weigh heavily on the responses.", "r²SCAN+rVV10": 11.05, "r²SCAN": 11.06, "PBEsol": 12.07, "LDA": 11.61, "HSE06": 9.76}, {"member": "n = 2 (Zn42In4O48)", "note": "Its own record lists a doubt. In PBEsol the wurtzite phase's gap is under 0.6 eV, where a functional's error in the gap can weigh heavily on the responses.", "r²SCAN+rVV10": 11.92, "r²SCAN": 12.65, "PBEsol": 14.27, "LDA": 12.97, "HSE06": 11.45}, {"member": "n = 3 (Zn39In6O48)", "note": "Its own record lists a doubt. In PBEsol and LDA the wurtzite phase's gap is under 0.6 eV, where a functional's error in the gap can weigh heavily on the responses.", "r²SCAN+rVV10": 11.35, "r²SCAN": 11.28, "PBEsol": 12.52, "LDA": 11.9, "HSE06": 10.48}], "agreement": {"margin": 0.05, "all methods": {"on_each_member's_sign": {"agree": 4, "disagree": 0}, "on_each_pair's_order": {"agree": 6, "disagree": 0}}, "r²SCAN against r²SCAN+rVV10": {"on_each_member's_sign": {"agree": 4, "disagree": 0}, "on_each_pair's_order": {"agree": 6, "disagree": 0}, "mean_difference": 0.2, "mean_absolute_difference_as_percent_of_the_mean_size": 2.1, "mean_absolute_difference_in_changes_between_members_as_percent_of_their_mean_size": 33.6}, "PBEsol against r²SCAN+rVV10": {"on_each_member's_sign": {"agree": 4, "disagree": 0}, "on_each_pair's_order": {"agree": 6, "disagree": 0}, "mean_difference": 1.47, "mean_absolute_difference_as_percent_of_the_mean_size": 13.4, "mean_absolute_difference_in_changes_between_members_as_percent_of_their_mean_size": 55.5}, "LDA against r²SCAN+rVV10": {"on_each_member's_sign": {"agree": 4, "disagree": 0}, "on_each_pair's_order": {"agree": 6, "disagree": 0}, "mean_difference": 0.688, "mean_absolute_difference_as_percent_of_the_mean_size": 6.3, "mean_absolute_difference_in_changes_between_members_as_percent_of_their_mean_size": 20.4}, "HSE06 against r²SCAN+rVV10": {"on_each_member's_sign": {"agree": 4, "disagree": 0}, "on_each_pair's_order": {"agree": 6, "disagree": 0}, "mean_difference": -0.778, "mean_absolute_difference_as_percent_of_the_mean_size": 7.1, "mean_absolute_difference_in_changes_between_members_as_percent_of_their_mean_size": 38.0}}}, {"quantity": "the wurtzite phase's e33, in C/m²", "methods_and_checks": ["DFT, for one domain at 0 K, from structures that the learned potential PET-MAD proposed. Each functional has its own relaxations. Against measurements, the constants e of stress-free cells in r²SCAN+rVV10 had errors of +9 to +43% (3 values) in ZnO and its alloys."], "members": [{"member": "n = 0 (Zn48O48)", "r²SCAN+rVV10": 1.33, "r²SCAN": 1.26, "PBEsol": 1.25, "LDA": 1.32, "HSE06": 1.16}, {"member": "n = 1 (Zn45In2O48)", "note": "Its own record lists a doubt. In PBEsol and LDA the wurtzite phase's gap is under 0.6 eV, where a functional's error in the gap can weigh heavily on the responses.", "r²SCAN+rVV10": 1.9, "r²SCAN": 1.93, "PBEsol": 1.78, "LDA": 1.97, "HSE06": 1.53}, {"member": "n = 2 (Zn42In4O48)", "note": "Its own record lists a doubt. In PBEsol the wurtzite phase's gap is under 0.6 eV, where a functional's error in the gap can weigh heavily on the responses.", "r²SCAN+rVV10": 1.91, "r²SCAN": 2.15, "PBEsol": 2.23, "LDA": 2.1, "HSE06": 1.96}, {"member": "n = 3 (Zn39In6O48)", "note": "Its own record lists a doubt. In PBEsol and LDA the wurtzite phase's gap is under 0.6 eV, where a functional's error in the gap can weigh heavily on the responses.", "r²SCAN+rVV10": 1.5, "r²SCAN": 1.41, "PBEsol": 1.37, "LDA": 1.42, "HSE06": 1.33}], "agreement": {"margin": 0.015, "all methods": {"on_each_member's_sign": {"agree": 4, "disagree": 0}, "on_each_pair's_order": {"agree": 5, "disagree": 0, "too_close_to_tell": 1}}, "r²SCAN against r²SCAN+rVV10": {"on_each_member's_sign": {"agree": 4, "disagree": 0}, "on_each_pair's_order": {"agree": 5, "disagree": 0, "too_close_to_tell": 1}, "mean_difference": 0.0275, "mean_absolute_difference_as_percent_of_the_mean_size": 6.5, "mean_absolute_difference_in_changes_between_members_as_percent_of_their_mean_size": 50.9}, "PBEsol against r²SCAN+rVV10": {"on_each_member's_sign": {"agree": 4, "disagree": 0}, "on_each_pair's_order": {"agree": 5, "disagree": 0, "too_close_to_tell": 1}, "mean_difference": -0.0025, "mean_absolute_difference_as_percent_of_the_mean_size": 9.8, "mean_absolute_difference_in_changes_between_members_as_percent_of_their_mean_size": 65.0}, "LDA against r²SCAN+rVV10": {"on_each_member's_sign": {"agree": 4, "disagree": 0}, "on_each_pair's_order": {"agree": 5, "disagree": 0, "too_close_to_tell": 1}, "mean_difference": 0.0425, "mean_absolute_difference_as_percent_of_the_mean_size": 5.3, "mean_absolute_difference_in_changes_between_members_as_percent_of_their_mean_size": 41.6}, "HSE06 against r²SCAN+rVV10": {"on_each_member's_sign": {"agree": 4, "disagree": 0}, "on_each_pair's_order": {"agree": 5, "disagree": 0, "too_close_to_tell": 1}, "mean_difference": -0.165, "mean_absolute_difference_as_percent_of_the_mean_size": 11.4, "mean_absolute_difference_in_changes_between_members_as_percent_of_their_mean_size": 58.9}}}, {"quantity": "the wurtzite phase's d33 with its plane clamped, in pm/V", "methods_and_checks": ["DFT, for one domain at 0 K, from structures that the learned potential PET-MAD proposed. Each functional has its own relaxations. Against measurements, the constants d of stress-free cells in r²SCAN+rVV10 had errors of +71 to +122% (2 values) in ZnO and its alloys."], "members": [{"member": "n = 0 (Zn48O48)", "r²SCAN+rVV10": 5.95, "r²SCAN": 5.71, "PBEsol": 5.75, "LDA": 5.51, "HSE06": 5.3}, {"member": "n = 1 (Zn45In2O48)", "note": "Its own record lists a doubt. In PBEsol and LDA the wurtzite phase's gap is under 0.6 eV, where a functional's error in the gap can weigh heavily on the responses.", "r²SCAN+rVV10": 10.99, "r²SCAN": 12.01, "PBEsol": 10.87, "LDA": 11.25, "HSE06": 8.73}, {"member": "n = 2 (Zn42In4O48)", "note": "Its own record lists a doubt. In PBEsol the wurtzite phase's gap is under 0.6 eV, where a functional's error in the gap can weigh heavily on the responses.", "r²SCAN+rVV10": 11.99, "r²SCAN": 14.74, "PBEsol": 16.26, "LDA": 12.95, "HSE06": 13.51}, {"member": "n = 3 (Zn39In6O48)", "note": "Its own record lists a doubt. In PBEsol and LDA the wurtzite phase's gap is under 0.6 eV, where a functional's error in the gap can weigh heavily on the responses.", "r²SCAN+rVV10": 10.04, "r²SCAN": 9.22, "PBEsol": 9.09, "LDA": 8.74, "HSE06": 8.46}], "agreement": {"margin": 0.05, "all methods": {"on_each_member's_sign": {"agree": 4, "disagree": 0}, "on_each_pair's_order": {"agree": 6, "disagree": 0}}, "r²SCAN against r²SCAN+rVV10": {"on_each_member's_sign": {"agree": 4, "disagree": 0}, "on_each_pair's_order": {"agree": 6, "disagree": 0}, "mean_difference": 0.678, "mean_absolute_difference_as_percent_of_the_mean_size": 12.4, "mean_absolute_difference_in_changes_between_members_as_percent_of_their_mean_size": 62.8}, "PBEsol against r²SCAN+rVV10": {"on_each_member's_sign": {"agree": 4, "disagree": 0}, "on_each_pair's_order": {"agree": 6, "disagree": 0}, "mean_difference": 0.75, "mean_absolute_difference_as_percent_of_the_mean_size": 14.2, "mean_absolute_difference_in_changes_between_members_as_percent_of_their_mean_size": 82.5}, "LDA against r²SCAN+rVV10": {"on_each_member's_sign": {"agree": 4, "disagree": 0}, "on_each_pair's_order": {"agree": 6, "disagree": 0}, "mean_difference": -0.13, "mean_absolute_difference_as_percent_of_the_mean_size": 7.6, "mean_absolute_difference_in_changes_between_members_as_percent_of_their_mean_size": 39.2}, "HSE06 against r²SCAN+rVV10": {"on_each_member's_sign": {"agree": 4, "disagree": 0}, "on_each_pair's_order": {"agree": 6, "disagree": 0}, "mean_difference": -0.742, "mean_absolute_difference_as_percent_of_the_mean_size": 15.4, "mean_absolute_difference_in_changes_between_members_as_percent_of_their_mean_size": 64.3}}}, {"quantity": "the wurtzite phase's thickness coupling kt², in %", "methods_and_checks": ["DFT, for one domain at 0 K, from structures that the learned potential PET-MAD proposed. Each functional has its own relaxations. This quantity wasn't checked against measurements in ZnO."], "members": [{"member": "n = 0 (Zn48O48)", "r²SCAN+rVV10": 8.6, "r²SCAN": 7.8, "PBEsol": 6.9, "LDA": 7.5, "HSE06": 7.1}, {"member": "n = 1 (Zn45In2O48)", "note": "Its own record lists a doubt. In PBEsol and LDA the wurtzite phase's gap is under 0.6 eV, where a functional's error in the gap can weigh heavily on the responses.", "r²SCAN+rVV10": 17.6, "r²SCAN": 19.2, "PBEsol": 15.3, "LDA": 17.7, "HSE06": 13.4}, {"member": "n = 2 (Zn42In4O48)", "note": "Its own record lists a doubt. In PBEsol the wurtzite phase's gap is under 0.6 eV, where a functional's error in the gap can weigh heavily on the responses.", "r²SCAN+rVV10": 17.9, "r²SCAN": 22.1, "PBEsol": 22.3, "LDA": 19.1, "HSE06": 20.7}, {"member": "n = 3 (Zn39In6O48)", "note": "Its own record lists a doubt. In PBEsol and LDA the wurtzite phase's gap is under 0.6 eV, where a functional's error in the gap can weigh heavily on the responses.", "r²SCAN+rVV10": 13.0, "r²SCAN": 11.6, "PBEsol": 10.1, "LDA": 10.6, "HSE06": 10.8}], "agreement": {"margin": 0.15, "all methods": {"on_each_member's_sign": {"agree": 4, "disagree": 0}, "on_each_pair's_order": {"agree": 6, "disagree": 0}}, "r²SCAN against r²SCAN+rVV10": {"on_each_member's_sign": {"agree": 4, "disagree": 0}, "on_each_pair's_order": {"agree": 6, "disagree": 0}, "mean_difference": 0.9, "mean_absolute_difference_as_percent_of_the_mean_size": 14.0, "mean_absolute_difference_in_changes_between_members_as_percent_of_their_mean_size": 59.1}, "PBEsol against r²SCAN+rVV10": {"on_each_member's_sign": {"agree": 4, "disagree": 0}, "on_each_pair's_order": {"agree": 6, "disagree": 0}, "mean_difference": -0.625, "mean_absolute_difference_as_percent_of_the_mean_size": 19.8, "mean_absolute_difference_in_changes_between_members_as_percent_of_their_mean_size": 69.2}, "LDA against r²SCAN+rVV10": {"on_each_member's_sign": {"agree": 4, "disagree": 0}, "on_each_pair's_order": {"agree": 6, "disagree": 0}, "mean_difference": -0.55, "mean_absolute_difference_as_percent_of_the_mean_size": 8.4, "mean_absolute_difference_in_changes_between_members_as_percent_of_their_mean_size": 36.9}, "HSE06 against r²SCAN+rVV10": {"on_each_member's_sign": {"agree": 4, "disagree": 0}, "on_each_pair's_order": {"agree": 6, "disagree": 0}, "mean_difference": -1.27, "mean_absolute_difference_as_percent_of_the_mean_size": 18.7, "mean_absolute_difference_in_changes_between_members_as_percent_of_their_mean_size": 66.8}}}, {"quantity": "the wurtzite phase's C33, in GPa", "methods_and_checks": ["DFT, for one domain at 0 K, from structures that the learned potential PET-MAD proposed. Each functional has its own relaxations. Against measurements, the stiffness of stress-free cells in r²SCAN+rVV10 had errors of −19 to +14% (5 values) in ZnO and its alloys."], "members": [{"member": "n = 0 (Zn48O48)", "r²SCAN+rVV10": 223.0, "r²SCAN": 221.0, "PBEsol": 217.0, "LDA": 239.0, "HSE06": 219.0}, {"member": "n = 1 (Zn45In2O48)", "note": "Its own record lists a doubt. In PBEsol and LDA the wurtzite phase's gap is under 0.6 eV, where a functional's error in the gap can weigh heavily on the responses.", "r²SCAN+rVV10": 173.0, "r²SCAN": 161.0, "PBEsol": 163.0, "LDA": 175.0, "HSE06": 176.0}, {"member": "n = 2 (Zn42In4O48)", "note": "Its own record lists a doubt. In PBEsol the wurtzite phase's gap is under 0.6 eV, where a functional's error in the gap can weigh heavily on the responses.", "r²SCAN+rVV10": 160.0, "r²SCAN": 146.0, "PBEsol": 137.0, "LDA": 162.0, "HSE06": 145.0}, {"member": "n = 3 (Zn39In6O48)", "note": "Its own record lists a doubt. In PBEsol and LDA the wurtzite phase's gap is under 0.6 eV, where a functional's error in the gap can weigh heavily on the responses.", "r²SCAN+rVV10": 149.0, "r²SCAN": 153.0, "PBEsol": 150.0, "LDA": 163.0, "HSE06": 157.0}], "agreement": {"margin": 1.5, "all methods": {"on_each_member's_sign": {"agree": 4, "disagree": 0}, "on_each_pair's_order": {"agree": 5, "disagree": 1}}, "r²SCAN against r²SCAN+rVV10": {"on_each_member's_sign": {"agree": 4, "disagree": 0}, "on_each_pair's_order": {"agree": 5, "disagree": 1}, "mean_difference": -6.0, "mean_absolute_difference_as_percent_of_the_mean_size": 4.5, "mean_absolute_difference_in_changes_between_members_as_percent_of_their_mean_size": 27.2}, "PBEsol against r²SCAN+rVV10": {"on_each_member's_sign": {"agree": 4, "disagree": 0}, "on_each_pair's_order": {"agree": 5, "disagree": 1}, "mean_difference": -9.5, "mean_absolute_difference_as_percent_of_the_mean_size": 5.7, "mean_absolute_difference_in_changes_between_members_as_percent_of_their_mean_size": 32.3}, "LDA against r²SCAN+rVV10": {"on_each_member's_sign": {"agree": 4, "disagree": 0}, "on_each_pair's_order": {"agree": 5, "disagree": 0, "too_close_to_tell": 1}, "mean_difference": 8.5, "mean_absolute_difference_as_percent_of_the_mean_size": 4.8, "mean_absolute_difference_in_changes_between_members_as_percent_of_their_mean_size": 23.0}, "HSE06 against r²SCAN+rVV10": {"on_each_member's_sign": {"agree": 4, "disagree": 0}, "on_each_pair's_order": {"agree": 5, "disagree": 1}, "mean_difference": -2.0, "mean_absolute_difference_as_percent_of_the_mean_size": 4.3, "mean_absolute_difference_in_changes_between_members_as_percent_of_their_mean_size": 32.3}}}]}